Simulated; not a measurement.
{"formula": "AgCuAl2Te4", "space_group": "I-4", "property": "large polarons", "method": {"name": "r²SCAN+rVV10, by Fröhlich's model and Feynman's solution of it, from the band masses, the Born charges and the vibrations at Γ, with the response to a field in r²SCAN", "program": "dft", "known_error": "In our tests on six simple semiconductors and halides, the electrons' coupling lay within 20% of the value that follows from measurements in five (listed by Devreese, arXiv:cond-mat/0004497) and was half of it in CuCl (whose measured phonon we took from memory), and holes, edges of d or f bands and compounds of Pb, Bi or Po weren't tested."}, "notes": ["Spin–orbit coupling is left out. Where an edge is made of the levels of Te, other than s levels, it can change that carrier's mass severalfold, and the other values change with the mass.", "Masses are in electron masses, at the polar phonons' energy from each band edge, and α is the Fröhlich coupling. The model leaves out short-range forces, which can trap a carrier whatever its α.", "The remaining notes are on the crystal's structure and ground state.", "r²SCAN+rVV10 puts Cu's and Ag's filled d levels too high, so such a compound's gap is typically 0.6 to 1.1 eV too narrow, and can close.", "With spin–orbit coupling a gap in r²SCAN+rVV10 is usually too narrow, so it needn't be nearer the real one than the gap without."], "values": {"electron_frohlich_coupling": 0.159, "electron_polaron_binding_meV": 5.4, "electron_polaron_mass_m_e": 0.15, "hole_frohlich_coupling": 0.293, "hole_polaron_binding_meV": 9.9, "hole_polaron_mass_m_e": 0.57, "mean_longitudinal_polar_phonon_meV": 34}, "structure": {"cell": {"a": 6.161, "c": 12.047}, "sites": [["Ag", "2a", 0, 0, 0], ["Cu", "2c", 0, 0.5, 0.25], ["Al", "2b", 0, 0, 0.5], ["Al", "2d", 0, 0.5, 0.75], ["Te", "8g", 0.2372, 0.2445, 0.3693]], "relaxed_in": "r²SCAN+rVV10", "starting_structure": "a calculated one from the Open Quantum Materials Database"}, "ground_state": {"method": "r²SCAN+rVV10", "program": "dft", "energy_above_hull_meV_per_atom": 7, "magnetic_order": "none"}, "notes_on_the_results": {"notes": ["ε∞ is 8.18 and ε₀ is 9.81, and 1/ε∞ − 1/ε₀, as a mean over directions, is 0.0204. The longitudinal polar modes that screen most lie between 18 and 41 meV.", "Electrons, at Γ: the conductivity mass is 0.15, and α uses ⟨√m⟩² = 0.15. Summed over the polar modes, α is 0.16, and with a mean phonon of 34 meV the length √(ħ/2mω) is 27.8 Å. The polaron is bound by 5.4 meV, and its mass is 0.15.", "Holes, at Γ: the conductivity mass is 0.54, and α uses ⟨√m⟩² = 0.50. Summed over the polar modes, α is 0.29, and with a mean phonon of 34 meV the length √(ħ/2mω) is 15.0 Å. The polaron is bound by 9.9 meV, and its mass is 0.57. With the band's anisotropy, the coupling adds to the polaron's mass, to first order, as α = 0.32 would in a round band. By direction and band, the masses run from about 0.17 to 0.73 or more, so one mass stands for them only roughly.", "Each band within 0.12 eV of an edge is calculated out to 0.4 Å⁻¹ from it, and interpolated smoothly between the calculated directions. The conductivity mass is from the carriers' mean squared speed in those bands, by Boltzmann's weights. Their kT is set to two fifths of the phonons' energy, so that a parabolic band's current would be carried at that energy.", "For the coupling and the range of masses, a band is taken as a parabola in each direction, which understates α and the polaron's mass where it flattens further out. Where it doesn't reach the phonons' energy, the parabola is fitted where it comes nearest to that, and is rough. In the coupling, a split-off band counts by its Boltzmann factor at 300 K, or is left out if it's over 0.04 eV away and flat in some direction. A polaron's mass is the conductivity mass times the factor that Feynman's whole solution gives for the ellipsoid that best fits its band."]}, "run_times": {"this_property": ["r²SCAN+rVV10 finite-difference Γ-point phonons with their ground state (8 atoms, 75 k-points): 6.4 min on 16 vCPUs (Intel Xeon).", "r²SCAN DFPT permittivity and Born charges with their ground state (8 atoms, 75 k-points, 672-point k-mesh for the field's response in a reduced basis): 3.7 min on 16 vCPUs (AMD EPYC).", "r²SCAN+rVV10 single point with band energies, 5 runs (8 atoms, 36 k-points): from 23 s (bands at 5 k-points) to 83 s (bands at 169 k-points) on 4 vCPUs, summing to 3.2 min.", "Together these used 2.9 vCPU-hours."]}}